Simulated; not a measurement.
{"formula": "Zr2NbGe2", "space_group": "P4/mbm", "property": "optical response and colour of a metal", "method": {"name": "r²SCAN", "program": "dft", "known_error": "In our tests on 21 metals, its reflectance near 633 nm missed the measured one by 4 percentage points in the median, but by 19 to 28 in copper, TiN and AuAl₂, and in an earlier test by 38 in VN."}, "notes": ["The spectrum is that of independent particles, without local fields or spin–orbit coupling. The free electrons' damping isn't calculated, but taken as 0.1 eV. The transitions between bands are smeared by 0.1 eV, and their lifetimes, which would smooth peaks and dips, are left out.", "A reflectance is a flat surface's at normal incidence, and the colour is that of its mirror reflection in daylight. They and ε are means over polarisations. The film is free-standing and has that mean ε, and the sunlight is AM1.5G. The sphere is far smaller than the wavelength, and a value for a range is a mean over photon energy.", "The lowest plasmon is taken as the first energy at which ε₁ rises through zero with an ε₂ under 2, or under 5 if that zero is sharp. The strongest peak of energy loss can lie far higher. Over 8 eV ε₁ often grazes zero, so the plasmon can be many eV wide, and another zero could have counted. Its energy hasn't been tested against measurement."], "structure": {"cell": {"a": 6.988, "c": 3.788}, "sites": [["Zr", "4g", 0.1738, 0.6738, 0], ["Nb", "2b", 0, 0, 0.5], ["Ge", "4h", 0.3706, 0.8706, 0.5]], "relaxed_in": "r²SCAN", "starting_structure": "a calculated one from the Alexandria database"}, "values": {"unscreened_plasma_energy_of_free_electrons_eV": 3.49, "least_unscreened_plasma_energy_over_polarisations_eV": 3.27, "polarisation_of_plasmon_and_onset": "none, as they are those of the mean ε", "lowest_plasmon_eV": 18.33, "interband_onset_eV": null, "reflectance_percent": {"450 nm": 45, "550 nm": 45, "633 nm": 48, "650 nm": 49}, "permittivity_at_633_nm": {"ε1": 3.6, "ε2": 17}, "interband_ε2": {"0.5 eV": 44, "0.75 eV": 33, "1 eV": 33, "1.25 eV": 28, "1.5 eV": 22, "2 eV": 17, "3 eV": 15, "5 eV": 11}, "colour_CIELAB": {"L*": 73, "a*": 3, "b*": 1, "C*": 3}, "sunlight_absorbed_by_an_opaque_piece_percent": 48, "daylight_through_a_10_nm_film_percent": 29, "width_of_hyperbolic_range_eV": 0.0, "absorption_of_a_small_sphere_in_water_um2_per_um3": {"400 to 700 nm": 13, "700 to 1350 nm": 5.7}, "mean_interband_ε2_from_800_to_2500_nm": 31}, "ground_state": {"method": "r²SCAN", "program": "dft", "energy_above_hull_meV_per_atom": 17, "magnetic_order": "none"}, "notes_on_the_results": {"notes": ["The free electrons' plasma energy is 3.49 eV (3.6 across c and 3.3 along c). The mean ε₁ first rises through zero at 0.74 eV, but with an ε₂ of 36 that is too damped to count as a plasmon. The lowest zero that is sharp, or has little loss, is the plasmon at 18.33 eV.", "The mean ε₂ of the transitions between bands is already over 1 at 0.3 eV, the lowest energy that is looked at, so no onset is given. A clear window, in which it stays under 1 just above the plasmon, is looked for only where the plasmon lies under 5 eV.", "At 633 nm, depending on the polarisation, it reflects 51% across c and 43% along c, a contrast of 8 points.", "The absorption of a small sphere of it in water has no strong, clear peak between 0.5 and 5 eV, but rises to 39 μm² per μm³ by 5 eV. The sphere's plasmon needs ε₁ near −3.5 and a small ε₂.", "From 1.33 eV to 1.59 eV, ε₁ is negative for one polarisation and positive for another, and that is the widest of several such stretches. But to count as hyperbolic it has to be larger in size than ε₂ in both, and no such range is 0.05 eV wide. Within that stretch it comes nearest at 1.44 eV, where ε is −0.64 + 26i across c and 2.7 + 18i along c."]}, "run_times": {"this_property": ["r²SCAN single point with independent-particle optics (10 atoms, 350 k-points, 85 empty bands, k·p interpolation between the k-points): 21 min on 4 vCPUs (AMD EPYC)."]}}